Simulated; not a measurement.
{"formula": "Na2Ti2Sb2O", "space_group": "I4/mmm", "property": "relaxed structure and ground state", "method": {"name": "LDA", "program": "dft", "in_general": "The crystal is relaxed with density functional theory in a plane-wave PAW code, using LDA, the local density approximation, with spin. DFT starts from a learned potential's guess (PET-MAD or PET-OMat) where that lies near the starting structure, and from the starting structure too where the guess goes far. A few collinear magnetic orders are tried wherever a moment survives, and the relaxation keeps the starting symmetry unless such an order lowers it. All this is at 0 K, for perfectly ordered crystals, without zero-point energy, spin–orbit coupling, a Hubbard U or long-range dispersion forces.", "caveats": ["Its PAW files were made for PBE, and in tests two programs' LDA formation energies typically differed by 0.01 eV per atom, and by 0.02 in oxides."]}, "structure": {"cell": {"a": 4.043, "c": 16.388}, "sites": [["Na", "4e", 0, 0, 0.1841], ["Ti", "4c", 0, 0.5, 0], ["Sb", "4e", 0, 0, 0.3782], ["O", "2a", 0, 0, 0]], "relaxed_in": "LDA", "starting_structure": "a measured one from the Crystallography Open Database", "before_relaxation": {"space_group": "I4/mmm", "cell": {"a": 4.153, "c": 16.56}, "sites": [["Na", "4e", 0, 0, 0.1812], ["Ti", "4c", 0, 0.5, 0], ["Sb", "4e", 0, 0, 0.3785], ["O", "2a", 0, 0, 0]]}}, "values": {"volume_Å3_per_atom": 19.13, "density_g_per_cm3": 4.97, "formation_energy_eV_per_atom": -1.218, "band_gap_eV": 0.0, "magnetic_order": "none"}, "measured": ["Measured at an unlisted temperature: a = 4.153 Å and c = 16.560 Å (Ozawa et al., Journal of Solid State Chemistry 153, 275, 2000; COD 1521710). The relaxed volume is 6.2% smaller. In the measured cell, the relaxed fractional coordinates put every atom within 0.05 Å of its measured place."], "notes_on_the_results": {"notes": ["Relaxed Na₂Ti₂Sb₂O: space group I4/mmm, 7 atoms in the primitive cell, 19.13 Å³ per atom, 4.97 g/cm³", "Neighbours: Na has 1 O at 3.02 Å and 5 Sb (4 at 3.04 and 1 at 3.18 Å). Ti has 2 O at 2.02 Å (180° apart), 4 Sb at 2.84 Å and 4 Ti at 2.86 Å. Sb has 4 Ti at 2.84 Å and 5 Na (4 at 3.04 and 1 at 3.18 Å). O has 4 Ti at 2.02 Å and 2 Na at 3.02 Å [OTi₄ square]. The shortest Na–Na distance is 3.58 Å, Na–Ti 3.63 Å and Sb–Sb 3.99 Å.", "Formation energy: −1.218 eV per atom, from bcc Na (space group Im-3m), ω-Ti (space group P6/mmm; LDA puts this form 24 meV per atom lower than hcp Ti), rhombohedral Sb (space group R-3m) and O₂ molecules.", "Magnetism: no moments. No lower state came from starting with parallel or opposed spins.", "Band gap (LDA): none, so it is a metal. The density of states at the Fermi level, averaged over about 0.1 eV, is 0.57 per eV per atom."]}, "run_times": {"this_calculation": ["LDA single point, 10 runs: from 3 s (7 atoms, 243 k-points, light settings) to 11 s (7 atoms, 243 k-points, spin-polarised, light settings) on 4 vCPUs, summing to 79 s.", "LDA single point (14 atoms, 144 k-points, spin-polarised, light settings): 19 s on 16 vCPUs (Intel Xeon).", "LDA relaxation (7 atoms, 400 k-points, 5 steps): 19 s on 4 vCPUs (Intel Xeon).", "LDA single point with band energies (7 atoms, 400 k-points, bands at 157 k-points): 15 s on 4 vCPUs (Intel Xeon).", "Together these used 13 vCPU-minutes."]}}